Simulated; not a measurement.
{"pair": "Ne–Ta", "atomic_numbers": [10, 73], "series": ["Short-range repulsion between Ne and another atom", "Short-range repulsion between Ta and another atom"], "about": "The energy of two neutral atoms as they're pushed together, over that of the separate atoms in the same method. It sets how an ion scatters and slows in plasma etching, sputtering and implantation. Each value is that of the lowest electronic state found with the nuclei at rest. A real collision can be too fast to stay in that state, and can eject electrons, and in a solid the neighbours change the last few eV.", "method": "All-electron calculations in PySCF, spin-unrestricted, with scalar relativity (spin-free X2C), Gaussian nuclei, density fitting and no spin–orbit coupling. The basis is Dyall's uncontracted all-electron triple-zeta one, to which we added even-tempered diffuse functions, and d and f functions in its gaps. It has no counterpoise correction. Of the functionals, r²SCAN is the main one, and only ωB97M-V has a term for dispersion.", "search": "At each distance r²SCAN searched the spins and the numbers of filled σ, π, δ and φ orbitals, in the like double-zeta basis, with real orbitals and the symmetry C2v. It moved one electron at a time, tried the neighbouring distances' configurations and orbitals, and tried opposite spins on the two atoms. The other methods ranked up to twelve of its configurations within 2 eV of its lowest, in that basis. Its own lowest few and each of theirs were then run in the triple-zeta basis, where each method gives its lowest. They all start from r²SCAN's orbitals, so they can miss a state that it puts higher or lacks, as where Hartree–Fock would part the two spins further, or slide into another of the same symmetry. No solution's stability was tested, so one may be a saddle point, and too high. For each free atom, up to eight within 2 eV were run in every method. A d-block atom was also run from every high-spin filling of its s and d orbitals, and of their hybrids. Under about 100 eV, Hartree–Fock then made a like search of its own for the pair, and gives the lower of its two results. MP2 and CCSD(T) weren't run on that search's states.", "correlated_methods": "CCSD(T) is unrestricted MP2 in the triple-zeta basis, plus the difference between CCSD(T) and MP2 in the double-zeta one, without its highest empty orbitals. For the pair it's the lowest over the configurations that are lowest in r²SCAN, ωB97M-V or MP2. A run with an amplitude over 0.6 has broken down, and isn't counted, for the pair or for an atom. CCSD(T) also needs the same Hartree–Fock determinant in both bases. So under 100 eV it isn't given where a jump in the difference between their MP2 correlation energies suggests otherwise, as at about 0.2% of points. MP2 and CCSD(T) correlate the outer 35 of the 83 electrons, and are given only at distances where a gap still lies between those and the rest. In MP2 tests of four heavy pairs that freeze shallow shells, that raised the repulsion by up to 4% at 20 to 110 eV, and by up to 16% at a few eV.", "formulas": "ZBL, Kr–C and Molière aren't calculations of this pair. They're the general screened Coulomb formulas that simulators of sputtering and implantation use, with the last two on Firsov's screening length, as in SDTrimSP's manual (Mutzke et al., report IPP 2019-02).", "numerical_checks": "A sample of 89 pairs was searched again, about twice as widely. Atoms with open d shells are the hardest to search, and there is one such atom in 39 of those pairs, and two in 14. Of the sample's 1845 distances, the second search was over 0.05 eV lower at 5 (at worst by 0.08 eV, for Mg–La at 2.2 Å, or 4% of its energy of 2.11 eV), and the first at 4 (at worst by 0.12 eV, for Br–Zr at 2 Å, or 7.1% of its energy of -1.67 eV). At 24 test geometries of 12 pairs, a much finer grid, exact integrals on the same density, and dropping fewer nearly dependent functions each moved r²SCAN's repulsion by at most 0.004 eV, and at most 0.7%.", "lab_check": "This sort of pair hasn't been checked against measurements, which we have only for pairs of noble gases. Pairs of noble gases missed our check against 26 curves of 14 pairs, which were fitted to the scattering of fast beams between 1954 and 1974, and mostly come from one review (Leonas, Sov. Phys. Usp. 15, 266 (1973)). At the middles of those curves, from 0.4 to 78 eV, r²SCAN's closest approach is off by a mean 5.4% (the mark was 5%, the signed mean is +3.7% and the worst 13%), CCSD(T)'s by 5.4% and the ZBL formula's by 9.7%. In its changes between pairs, of a mean 0.61 Å, r²SCAN is off by 21% (the mark was a third), with the right sign in 219 of the 222 over 0.1 Å.", "doubts": ["All the methods lack spin–orbit coupling, which is strong in Ta. In rough tests of six pairs with W, Pt, Pb or Bi (smeared r²SCAN without spin, in the double-zeta basis), it raised the repulsion by 8 to 48% at 2 to 5 eV, and moved it by up to 5% near 35 eV, and by at most 0.6% over 200 eV. So the last few eV are probably too low, and the free atom's spin needn't be the real one's."], "free_atoms_in_r²SCAN": {"Ne": {"spin": 0, "highest_filled_level_eV": -13.97}, "Ta": {"spin": 3, "highest_filled_level_eV": -4.72}}, "energies_eV": [{"distance_Å": 0.25, "r²SCAN": 6978.1, "LDA": 6969.0, "PBE0": 6976.7, "ωB97M-V": 6979.5, "Hartree–Fock": 6975.2, "MP2": 6975.1, "CCSD(T)": 6975.6, "ZBL": 7706.3, "Kr–C": 7264.4, "Molière": 7298.9}, {"distance_Å": 0.3, "r²SCAN": 4489.9, "LDA": 4481.7, "PBE0": 4489.0, "ωB97M-V": 4491.7, "Hartree–Fock": 4490.8, "MP2": 4486.7, "CCSD(T)": 4488.5, "ZBL": 5003.1, "Kr–C": 4721.7, "Molière": 4921.9}, {"distance_Å": 0.35, "r²SCAN": 2975.1, "LDA": 2968.4, "PBE0": 2974.2, "ωB97M-V": 2976.3, "Hartree–Fock": 2974.7, "MP2": 2970.4, "CCSD(T)": 2972.1, "ZBL": 3389.8, "Kr–C": 3196.7, "Molière": 3472.7}, {"distance_Å": 0.4, "r²SCAN": 2049.3, "LDA": 2043.4, "PBE0": 2048.7, "ωB97M-V": 2050.5, "Hartree–Fock": 2049.6, "MP2": 2044.6, "CCSD(T)": 2046.6, "ZBL": 2374.8, "Kr–C": 2232.8, "Molière": 2529.2}, {"distance_Å": 0.45, "r²SCAN": 1458.6, "LDA": 1453.0, "PBE0": 1458.0, "ωB97M-V": 1459.8, "Hartree–Fock": 1459.8, "MP2": 1454.3, "CCSD(T)": 1456.4, "ZBL": 1709.0, "Kr–C": 1599.2, "Molière": 1884.5}, {"distance_Å": 0.5, "r²SCAN": 1060.4, "LDA": 1055.2, "PBE0": 1060.0, "ωB97M-V": 1061.7, "Hartree–Fock": 1062.6, "MP2": 1056.6, "CCSD(T)": 1058.8, "ZBL": 1257.2, "Kr–C": 1169.5, "Molière": 1427.9}, {"distance_Å": 0.6, "r²SCAN": 577.5, "LDA": 573.2, "PBE0": 577.3, "ωB97M-V": 578.7, "Hartree–Fock": 580.3, "MP2": 574.1, "CCSD(T)": 576.3, "ZBL": 716.5, "Kr–C": 657.6, "Molière": 849.4}, {"distance_Å": 0.7, "r²SCAN": 325.8, "LDA": 322.3, "PBE0": 325.7, "ωB97M-V": 326.9, "Hartree–Fock": 328.5, "MP2": 323.1, "CCSD(T)": 325.0, "ZBL": 430.2, "Kr–C": 389.6, "Molière": 522.0}, {"distance_Å": 0.8, "r²SCAN": 193.2, "LDA": 190.2, "PBE0": 193.1, "ωB97M-V": 194.0, "Hartree–Fock": 195.3, "MP2": 191.3, "CCSD(T)": 192.8, "ZBL": 268.5, "Kr–C": 240.0, "Molière": 328.0}, {"distance_Å": 0.9, "r²SCAN": 119.5, "LDA": 117.0, "PBE0": 119.5, "ωB97M-V": 120.1, "Hartree–Fock": 121.8, "MP2": 118.5, "CCSD(T)": 119.2, "ZBL": 172.7, "Kr–C": 152.2, "Molière": 209.5}, {"distance_Å": 1.0, "r²SCAN": 76.18, "LDA": 73.87, "PBE0": 76.22, "ωB97M-V": 76.78, "Hartree–Fock": 78.78, "MP2": 75.48, "CCSD(T)": 76.18, "ZBL": 113.8, "Kr–C": 98.71, "Molière": 135.5}, {"distance_Å": 1.1, "r²SCAN": 49.22, "LDA": 47.11, "PBE0": 49.28, "ωB97M-V": 49.76, "Hartree–Fock": 51.91, "MP2": 48.78, "CCSD(T)": 49.38, "ZBL": 76.6, "Kr–C": 65.1, "Molière": 88.56}, {"distance_Å": 1.2, "r²SCAN": 31.95, "LDA": 30.09, "PBE0": 32.03, "ωB97M-V": 32.42, "Hartree–Fock": 34.3, "MP2": 31.7, "CCSD(T)": 32.16, "ZBL": 52.51, "Kr–C": 43.5, "Molière": 58.35}, {"distance_Å": 1.3, "r²SCAN": 20.8, "LDA": 19.29, "PBE0": 20.88, "ωB97M-V": 21.18, "Hartree–Fock": 22.53, "MP2": 20.77, "CCSD(T)": 21.07, "ZBL": 36.59, "Kr–C": 29.37, "Molière": 38.72}, {"distance_Å": 1.4, "r²SCAN": 13.29, "LDA": 12.05, "PBE0": 13.37, "ωB97M-V": 13.62, "Hartree–Fock": 14.75, "MP2": 13.38, "CCSD(T)": 13.62, "ZBL": 25.89, "Kr–C": 19.99, "Molière": 25.84}, {"distance_Å": 1.5, "r²SCAN": 8.526, "LDA": 7.481, "PBE0": 8.603, "ωB97M-V": 8.796, "Hartree–Fock": 9.714, "MP2": 8.629, "CCSD(T)": 8.786, "ZBL": 18.58, "Kr–C": 13.7, "Molière": 17.34}, {"distance_Å": 1.6, "r²SCAN": 5.541, "LDA": 4.668, "PBE0": 5.615, "ωB97M-V": 5.754, "Hartree–Fock": 6.492, "MP2": 5.677, "CCSD(T)": 5.746, "ZBL": 13.5, "Kr–C": 9.435, "Molière": 11.68}, {"distance_Å": 1.8, "r²SCAN": 2.279, "LDA": 1.774, "PBE0": 2.412, "ωB97M-V": 2.512, "Hartree–Fock": 2.91, "MP2": 2.48, "CCSD(T)": 2.522, "ZBL": 7.383, "Kr–C": 4.538, "Molière": 5.367}, {"distance_Å": 2.0, "r²SCAN": 0.996, "LDA": 0.658, "PBE0": 1.117, "ωB97M-V": 1.164, "Hartree–Fock": 1.428, "MP2": 1.165, "CCSD(T)": 1.171, "ZBL": 4.198, "Kr–C": 2.212, "Molière": 2.496}, {"distance_Å": 2.2, "r²SCAN": 0.494, "LDA": 0.26, "PBE0": 0.595, "ωB97M-V": 0.614, "Hartree–Fock": 0.826, "MP2": 0.639, "CCSD(T)": 0.628, "ZBL": 2.463, "Kr–C": 1.09, "Molière": 1.172}, {"distance_Å": 2.4, "r²SCAN": 0.274, "LDA": 0.102, "PBE0": 0.351, "ωB97M-V": 0.356, "Hartree–Fock": 0.564, "MP2": 0.393, "CCSD(T)": 0.378, "ZBL": 1.482, "Kr–C": 0.542, "Molière": 0.555}, {"distance_Å": 2.6, "r²SCAN": 0.16, "LDA": 0.026, "PBE0": 0.213, "ωB97M-V": 0.21, "Hartree–Fock": 0.382, "MP2": 0.251, "CCSD(T)": 0.237, "ZBL": 0.91, "Kr–C": 0.271, "Molière": 0.265}, {"distance_Å": 2.8, "r²SCAN": 0.094, "LDA": -0.013, "PBE0": 0.127, "ωB97M-V": 0.12, "Hartree–Fock": 0.26, "MP2": 0.156, "CCSD(T)": 0.145, "ZBL": 0.567, "Kr–C": 0.137, "Molière": 0.127}, {"distance_Å": 3.0, "r²SCAN": 0.054, "LDA": -0.032, "PBE0": 0.072, "ωB97M-V": 0.063, "Hartree–Fock": 0.176, "MP2": 0.092, "CCSD(T)": 0.084, "ZBL": 0.357, "Kr–C": 0.069, "Molière": 0.061}], "closest_approach": {"about": "The turning point of a head-on collision with that energy in the centre-of-mass frame, by interpolating each method's energies.", "values": [{"energy_eV": 1, "distance_Å": {"r²SCAN": 1.999, "LDA": 1.915, "PBE0": 2.032, "ωB97M-V": 2.044, "Hartree–Fock": 2.123, "MP2": 2.047, "CCSD(T)": 2.047, "ZBL": 2.561, "Kr–C": 2.225, "Molière": 2.242}, "formulas'_errors_in_%_of_r²SCAN's_distance": {"ZBL": 28.1, "Kr–C": 11.3, "Molière": 12.2}, "of_the_methods_but_Hartree–Fock": {"spread_in_%_of_r²SCAN's_distance": 6.6, "against_ZBL": "all stop the atoms closer together"}}, {"energy_eV": 3, "distance_Å": {"r²SCAN": 1.737, "LDA": 1.692, "PBE0": 1.747, "ωB97M-V": 1.756, "Hartree–Fock": 1.792, "MP2": 1.753, "CCSD(T)": 1.757, "ZBL": 2.125, "Kr–C": 1.915, "Molière": 1.952}, "formulas'_errors_in_%_of_r²SCAN's_distance": {"ZBL": 22.3, "Kr–C": 10.2, "Molière": 12.4}, "of_the_methods_but_Hartree–Fock": {"spread_in_%_of_r²SCAN's_distance": 3.7, "against_ZBL": "all stop the atoms closer together"}}, {"energy_eV": 10, "distance_Å": {"r²SCAN": 1.464, "LDA": 1.439, "PBE0": 1.466, "ωB97M-V": 1.47, "Hartree–Fock": 1.493, "MP2": 1.466, "CCSD(T)": 1.47, "ZBL": 1.698, "Kr–C": 1.584, "Molière": 1.64}, "formulas'_errors_in_%_of_r²SCAN's_distance": {"ZBL": 16.0, "Kr–C": 8.2, "Molière": 12.0}, "of_the_methods_but_Hartree–Fock": {"spread_in_%_of_r²SCAN's_distance": 2.1, "against_ZBL": "all stop the atoms closer together"}}, {"energy_eV": 30, "distance_Å": {"r²SCAN": 1.215, "LDA": 1.201, "PBE0": 1.215, "ωB97M-V": 1.218, "Hartree–Fock": 1.232, "MP2": 1.213, "CCSD(T)": 1.216, "ZBL": 1.357, "Kr–C": 1.295, "Molière": 1.363}, "formulas'_errors_in_%_of_r²SCAN's_distance": {"ZBL": 11.7, "Kr–C": 6.6, "Molière": 12.2}, "of_the_methods_but_Hartree–Fock": {"spread_in_%_of_r²SCAN's_distance": 1.5, "against_ZBL": "all stop the atoms closer together"}}, {"energy_eV": 100, "distance_Å": {"r²SCAN": 0.939, "LDA": 0.934, "PBE0": 0.939, "ωB97M-V": 0.94, "Hartree–Fock": 0.944, "MP2": 0.937, "CCSD(T)": 0.939, "ZBL": 1.032, "Kr–C": 0.997, "Molière": 1.071}, "formulas'_errors_in_%_of_r²SCAN's_distance": {"ZBL": 9.9, "Kr–C": 6.2, "Molière": 14.1}, "of_the_methods_but_Hartree–Fock": {"spread_in_%_of_r²SCAN's_distance": 0.7, "against_ZBL": "all stop the atoms closer together"}}, {"energy_eV": 300, "distance_Å": {"r²SCAN": 0.715, "LDA": 0.713, "PBE0": 0.715, "ωB97M-V": 0.716, "Hartree–Fock": 0.717, "MP2": 0.714, "CCSD(T)": 0.715, "ZBL": 0.776, "Kr–C": 0.753, "Molière": 0.82}, "formulas'_errors_in_%_of_r²SCAN's_distance": {"ZBL": 8.5, "Kr–C": 5.3, "Molière": 14.6}, "of_the_methods_but_Hartree–Fock": {"spread_in_%_of_r²SCAN's_distance": 0.4, "against_ZBL": "all stop the atoms closer together"}}, {"energy_eV": 1000, "distance_Å": {"r²SCAN": 0.509, "LDA": 0.509, "PBE0": 0.509, "ωB97M-V": 0.51, "Hartree–Fock": 0.51, "MP2": 0.509, "CCSD(T)": 0.509, "ZBL": 0.539, "Kr–C": 0.526, "Molière": 0.568}, "formulas'_errors_in_%_of_r²SCAN's_distance": {"ZBL": 5.9, "Kr–C": 3.3, "Molière": 11.5}, "of_the_methods_but_Hartree–Fock": {"spread_in_%_of_r²SCAN's_distance": 0.2, "against_ZBL": "all stop the atoms closer together"}}, {"energy_eV": 3000, "distance_Å": {"r²SCAN": 0.3489, "LDA": 0.3486, "PBE0": 0.3489, "ωB97M-V": 0.349, "Hartree–Fock": 0.3489, "MP2": 0.3487, "CCSD(T)": 0.3488, "ZBL": 0.3667, "Kr–C": 0.3586, "Molière": 0.3726}, "formulas'_errors_in_%_of_r²SCAN's_distance": {"ZBL": 5.1, "Kr–C": 2.8, "Molière": 6.8}, "of_the_methods_but_Hartree–Fock": {"spread_in_%_of_r²SCAN's_distance": 0.1, "against_ZBL": "all stop the atoms closer together"}}]}, "momentum_transfer_cross_section": {"about": "The classical scattering integral of 1 − cos θ over the impact area, at that energy in the centre-of-mass frame, by our own quadrature. A calculated curve counts only where it's positive, so the pair's attraction is left out. The nuclear stopping is the energy that the moving atom loses to one at rest, integrated over the impact area, and so is that area times half its loss in a head-on collision. It's for the elements' mean masses, and leaves out electronic stopping.", "values": [{"energy_eV": 100, "area_Å²": {"r²SCAN": 3.27, "LDA": 3.22, "PBE0": 3.27, "ωB97M-V": 3.28, "Hartree–Fock": 3.33, "MP2": 3.25, "CCSD(T)": 3.27, "ZBL": 3.96, "Kr–C": 3.68, "Molière": 4.19}, "formulas'_errors_in_%_of_r²SCAN's_area": {"ZBL": 21.1, "Kr–C": 12.6, "Molière": 28.2}, "nuclear_stopping": {"Ne on Ta": {"energy_in_the_laboratory_eV": 111, "eV_Å²": {"r²SCAN": 65.6, "ZBL": 79.5}}, "Ta on Ne": {"energy_in_the_laboratory_eV": 997, "eV_Å²": {"r²SCAN": 588.0, "ZBL": 713.0}}}}, {"energy_eV": 300, "area_Å²": {"r²SCAN": 1.94, "LDA": 1.93, "PBE0": 1.94, "ωB97M-V": 1.95, "Hartree–Fock": 1.95, "MP2": 1.93, "CCSD(T)": 1.94, "ZBL": 2.31, "Kr–C": 2.17, "Molière": 2.55}, "formulas'_errors_in_%_of_r²SCAN's_area": {"ZBL": 18.8, "Kr–C": 11.8, "Molière": 31.5}, "nuclear_stopping": {"Ne on Ta": {"energy_in_the_laboratory_eV": 333, "eV_Å²": {"r²SCAN": 117.0, "ZBL": 139.0}}, "Ta on Ne": {"energy_in_the_laboratory_eV": 2990, "eV_Å²": {"r²SCAN": 1050.0, "ZBL": 1250.0}}}}, {"energy_eV": 1000, "area_Å²": {"r²SCAN": 1.02, "LDA": 1.02, "PBE0": 1.02, "ωB97M-V": 1.02, "Hartree–Fock": 1.02, "MP2": 1.02, "CCSD(T)": 1.02, "ZBL": 1.17, "Kr–C": 1.11, "Molière": 1.31}, "formulas'_errors_in_%_of_r²SCAN's_area": {"ZBL": 14.0, "Kr–C": 8.2, "Molière": 27.9}, "nuclear_stopping": {"Ne on Ta": {"energy_in_the_laboratory_eV": 1112, "eV_Å²": {"r²SCAN": 205.0, "ZBL": 234.0}}, "Ta on Ne": {"energy_in_the_laboratory_eV": 9967, "eV_Å²": {"r²SCAN": 1840.0, "ZBL": 2100.0}}}}, {"energy_eV": 3000, "area_Å²": {"r²SCAN": 0.509, "LDA": 0.508, "PBE0": 0.508, "ωB97M-V": 0.509, "Hartree–Fock": 0.509, "MP2": 0.508, "CCSD(T)": 0.508, "ZBL": 0.566, "Kr–C": 0.54, "Molière": 0.609}, "formulas'_errors_in_%_of_r²SCAN's_area": {"ZBL": 11.2, "Kr–C": 6.3, "Molière": 19.7}, "nuclear_stopping": {"Ne on Ta": {"energy_in_the_laboratory_eV": 3335, "eV_Å²": {"r²SCAN": 306.0, "ZBL": 341.0}}, "Ta on Ne": {"energy_in_the_laboratory_eV": 29900, "eV_Å²": {"r²SCAN": 2750.0, "ZBL": 3050.0}}}}]}, "electronic_states": {"about": "In r²SCAN. The screening is the energy as a share of the bare nuclei's repulsion. The spin is the excess of electrons with one spin over those with the other, or 2S. Where S² is well over S(S + 1), the determinant mixes several spin states, and its spin needn't be the true ground state's. Other methods' spins are given where their lowest configuration's differs. A dipole is positive if the second atom's end is. The next configuration's energy is over the lowest's, and is given only where one that was run lies within 1 eV. It has to differ in its numbers of σ, π, δ or φ electrons, or of doubly filled orbitals.", "values": [{"distance_Å": 0.25, "screening": 0.166, "electrons": "30 σ, 33 π, 16 δ, 4 φ", "spin": 1, "S²": 0.77, "highest_filled_level_eV": -3.84, "dipole_D": -1.68, "next_configuration_eV": 0.86, "starts_tried": 9}, {"distance_Å": 0.3, "screening": 0.128, "electrons": "30 σ, 33 π, 16 δ, 4 φ", "spin": 1, "S²": 0.76, "highest_filled_level_eV": -3.27, "dipole_D": 0.79, "next_configuration_eV": 0.43, "starts_tried": 11}, {"distance_Å": 0.35, "screening": 0.0991, "electrons": "31 σ, 32 π, 16 δ, 4 φ", "spin": 1, "S²": 0.75, "highest_filled_level_eV": -3.02, "dipole_D": -1.07, "next_configuration_eV": 0.2, "starts_tried": 7}, {"distance_Å": 0.4, "screening": 0.078, "electrons": "31 σ, 32 π, 16 δ, 4 φ", "spin": 1, "S²": 0.75, "highest_filled_level_eV": -2.97, "dipole_D": -1.65, "next_configuration_eV": 0.22, "starts_tried": 6}, {"distance_Å": 0.45, "screening": 0.0624, "electrons": "31 σ, 32 π, 16 δ, 4 φ", "spin": 1, "S²": 0.75, "highest_filled_level_eV": -2.96, "dipole_D": -2.19, "next_configuration_eV": 0.25, "starts_tried": 6}, {"distance_Å": 0.5, "screening": 0.0504, "electrons": "31 σ, 32 π, 16 δ, 4 φ", "spin": 1, "S²": 0.75, "highest_filled_level_eV": -2.93, "dipole_D": -3.03, "next_configuration_eV": 0.34, "starts_tried": 6}, {"distance_Å": 0.6, "screening": 0.033, "electrons": "31 σ, 32 π, 16 δ, 4 φ", "spin": 1, "S²": 0.75, "highest_filled_level_eV": -2.81, "dipole_D": -5.19, "next_configuration_eV": 0.64, "starts_tried": 14}, {"distance_Å": 0.7, "screening": 0.0217, "electrons": "31 σ, 32 π, 16 δ, 4 φ", "spin": 1, "S²": 0.75, "highest_filled_level_eV": -3.51, "dipole_D": -2.55, "starts_tried": 14}, {"distance_Å": 0.8, "screening": 0.0147, "electrons": "31 σ, 32 π, 16 δ, 4 φ", "spin": 1, "S²": 0.75, "highest_filled_level_eV": -3.17, "dipole_D": -2.46, "next_configuration_eV": 0.06, "starts_tried": 19}, {"distance_Å": 0.9, "screening": 0.0102, "electrons": "32 σ, 32 π, 15 δ, 4 φ", "spin": 1, "S²": 0.77, "highest_filled_level_eV": -4.11, "dipole_D": -2.74, "starts_tried": 17}, {"distance_Å": 1.0, "screening": 0.00725, "electrons": "32 σ, 32 π, 15 δ, 4 φ", "spin": 1, "S²": 0.76, "highest_filled_level_eV": -3.34, "dipole_D": -2.63, "starts_tried": 16}, {"distance_Å": 1.1, "screening": 0.00515, "electrons": "32 σ, 32 π, 15 δ, 4 φ", "spin": 1, "S²": 0.76, "highest_filled_level_eV": -2.9, "dipole_D": -2.33, "spin_in_other_methods": {"Hartree–Fock": 3}, "starts_tried": 15}, {"distance_Å": 1.2, "screening": 0.00365, "electrons": "32 σ, 32 π, 15 δ, 4 φ", "spin": 1, "S²": 0.76, "highest_filled_level_eV": -2.68, "dipole_D": -2.1, "spin_in_other_methods": {"Hartree–Fock": 3}, "next_configuration_eV": 0.51, "starts_tried": 16}, {"distance_Å": 1.3, "screening": 0.00257, "electrons": "32 σ, 33 π, 14 δ, 4 φ", "spin": 3, "S²": 3.79, "highest_filled_level_eV": -2.72, "dipole_D": -3.01, "spin_in_other_methods": {"LDA": 1, "MP2": 1, "CCSD(T)": 1}, "next_configuration_eV": 0.1, "starts_tried": 19}, {"distance_Å": 1.4, "screening": 0.00177, "electrons": "32 σ, 33 π, 14 δ, 4 φ", "spin": 3, "S²": 3.79, "highest_filled_level_eV": -3.05, "dipole_D": -2.63, "next_configuration_eV": 0.64, "starts_tried": 15}, {"distance_Å": 1.5, "screening": 0.00122, "electrons": "32 σ, 33 π, 14 δ, 4 φ", "spin": 3, "S²": 3.79, "highest_filled_level_eV": -3.41, "dipole_D": -2.44, "next_configuration_eV": 0.38, "starts_tried": 25}, {"distance_Å": 1.6, "screening": 0.000843, "electrons": "32 σ, 33 π, 14 δ, 4 φ", "spin": 3, "S²": 3.81, "highest_filled_level_eV": -3.66, "dipole_D": -2.4, "next_configuration_eV": 0.08, "starts_tried": 22}, {"distance_Å": 1.8, "screening": 0.00039, "electrons": "32 σ, 34 π, 13 δ, 4 φ", "spin": 3, "S²": 3.78, "highest_filled_level_eV": -3.99, "dipole_D": -2.14, "spin_in_other_methods": {"Hartree–Fock": 5}, "next_configuration_eV": 0.15, "starts_tried": 22}, {"distance_Å": 2.0, "screening": 0.00019, "electrons": "32 σ, 34 π, 13 δ, 4 φ", "spin": 3, "S²": 3.78, "highest_filled_level_eV": -4.2, "dipole_D": -1.89, "spin_in_other_methods": {"Hartree–Fock": 5}, "next_configuration_eV": 0.12, "starts_tried": 26}, {"distance_Å": 2.2, "screening": 0.000103, "electrons": "32 σ, 34 π, 13 δ, 4 φ", "spin": 3, "S²": 3.79, "highest_filled_level_eV": -4.29, "dipole_D": -1.64, "spin_in_other_methods": {"Hartree–Fock": 5}, "next_configuration_eV": 0.13, "starts_tried": 23}, {"distance_Å": 2.4, "screening": 6.25e-05, "electrons": "32 σ, 34 π, 13 δ, 4 φ", "spin": 3, "S²": 3.79, "highest_filled_level_eV": -4.38, "dipole_D": -1.35, "spin_in_other_methods": {"Hartree–Fock": 5}, "next_configuration_eV": 0.16, "starts_tried": 22}, {"distance_Å": 2.6, "screening": 3.96e-05, "electrons": "32 σ, 34 π, 13 δ, 4 φ", "spin": 3, "S²": 3.79, "highest_filled_level_eV": -4.47, "dipole_D": -1.05, "next_configuration_eV": 0.17, "starts_tried": 25}, {"distance_Å": 2.8, "screening": 2.5e-05, "electrons": "32 σ, 34 π, 13 δ, 4 φ", "spin": 3, "S²": 3.79, "highest_filled_level_eV": -4.54, "dipole_D": -0.79, "next_configuration_eV": 0.1, "starts_tried": 22}, {"distance_Å": 3.0, "screening": 1.53e-05, "electrons": "32 σ, 34 π, 13 δ, 4 φ", "spin": 3, "S²": 3.79, "highest_filled_level_eV": -4.59, "dipole_D": -0.57, "next_configuration_eV": 0.06, "starts_tried": 25}]}, "convergence_with_the_basis": [{"distance_Å": 0.35, "r²SCAN_eV": {"double_zeta": 3006.0, "triple_zeta": 2975.1, "quadruple_zeta": 2971.7}, "triple_over_quadruple_in_%": 0.1}, {"distance_Å": 0.7, "r²SCAN_eV": {"double_zeta": 331.7, "triple_zeta": 325.8, "quadruple_zeta": 325.0}, "triple_over_quadruple_in_%": 0.2}, {"distance_Å": 1.2, "r²SCAN_eV": {"double_zeta": 32.5, "triple_zeta": 31.95, "quadruple_zeta": 31.78}, "triple_over_quadruple_in_%": 0.5}, {"distance_Å": 1.8, "r²SCAN_eV": {"double_zeta": 2.325, "triple_zeta": 2.279, "quadruple_zeta": 2.27}, "triple_over_quadruple_in_%": 0.4}], "against_VASP": {"about": "How close VASP's PAW files can come. These are other runs than those above: r²SCAN without spin and with Fermi smearing of 0.3 eV, for the pair and its atoms, so that both codes treat spin and occupations alike. The values are free energies. VASP had its PBE-made files, a cubic box of 11 Å and the stated cutoff. Its error is against PySCF with all electrons, and includes those of its frozen cores, its overlapping spheres, its cutoff and its box, and that of PySCF's basis. The box's reached 3.5% in tests with Cs, at 3 eV. VASP's error is given as a percentage only where the all-electron repulsion is over 3 eV. A null is a run that didn't converge or finish, as VASP's may not where its spheres overlap far.", "values": [{"distance_Å": 0.9, "all_electrons_eV": 118.5, "VASP_eV": {"Ne and Ta at 400 eV": 90.12, "Ne and Ta_pv at 400 eV": 156.8, "Ne_GW and Ta_sv_GW at 900 eV": 135.6}, "error_in_%": {"Ne and Ta at 400 eV": -24.0, "Ne and Ta_pv at 400 eV": 32.3, "Ne_GW and Ta_sv_GW at 900 eV": 14.5}}, {"distance_Å": 1.0, "all_electrons_eV": 75.24, "VASP_eV": {"Ne and Ta at 400 eV": 58.89, "Ne and Ta_pv at 400 eV": 98.56, "Ne_GW and Ta_sv_GW at 900 eV": 83.98}, "error_in_%": {"Ne and Ta at 400 eV": -21.7, "Ne and Ta_pv at 400 eV": 31.0, "Ne_GW and Ta_sv_GW at 900 eV": 11.6}}, {"distance_Å": 1.1, "all_electrons_eV": 48.27, "VASP_eV": {"Ne and Ta at 400 eV": 38.09, "Ne and Ta_pv at 400 eV": 60.23, "Ne_GW and Ta_sv_GW at 900 eV": 51.91}, "error_in_%": {"Ne and Ta at 400 eV": -21.1, "Ne and Ta_pv at 400 eV": 24.8, "Ne_GW and Ta_sv_GW at 900 eV": 7.5}}, {"distance_Å": 1.2, "all_electrons_eV": 31.0, "VASP_eV": {"Ne and Ta at 400 eV": 24.53, "Ne and Ta_pv at 400 eV": 36.16, "Ne_GW and Ta_sv_GW at 900 eV": 32.26}, "error_in_%": {"Ne and Ta at 400 eV": -20.9, "Ne and Ta_pv at 400 eV": 16.7, "Ne_GW and Ta_sv_GW at 900 eV": 4.1}}, {"distance_Å": 1.3, "all_electrons_eV": 19.9, "VASP_eV": {"Ne and Ta at 400 eV": 15.95, "Ne and Ta_pv at 400 eV": 21.73, "Ne_GW and Ta_sv_GW at 900 eV": 20.34}, "error_in_%": {"Ne and Ta at 400 eV": -19.9, "Ne and Ta_pv at 400 eV": 9.2, "Ne_GW and Ta_sv_GW at 900 eV": 2.2}}, {"distance_Å": 1.4, "all_electrons_eV": 12.77, "VASP_eV": {"Ne and Ta at 400 eV": 10.57, "Ne and Ta_pv at 400 eV": 13.28, "Ne_GW and Ta_sv_GW at 900 eV": 12.99}, "error_in_%": {"Ne and Ta at 400 eV": -17.2, "Ne and Ta_pv at 400 eV": 4.0, "Ne_GW and Ta_sv_GW at 900 eV": 1.7}}, {"distance_Å": 1.5, "all_electrons_eV": 8.185, "VASP_eV": {"Ne and Ta at 400 eV": 7.142, "Ne and Ta_pv at 400 eV": 8.321, "Ne_GW and Ta_sv_GW at 900 eV": 8.338}, "error_in_%": {"Ne and Ta at 400 eV": -12.7, "Ne and Ta_pv at 400 eV": 1.7, "Ne_GW and Ta_sv_GW at 900 eV": 1.9}}, {"distance_Å": 1.6, "all_electrons_eV": 5.25, "VASP_eV": {"Ne and Ta at 400 eV": 4.852, "Ne and Ta_pv at 400 eV": 5.323, "Ne_GW and Ta_sv_GW at 900 eV": 5.345}, "error_in_%": {"Ne and Ta at 400 eV": -7.6, "Ne and Ta_pv at 400 eV": 1.4, "Ne_GW and Ta_sv_GW at 900 eV": 1.8}}, {"distance_Å": 1.8, "all_electrons_eV": 2.216, "VASP_eV": {"Ne and Ta at 400 eV": 2.194, "Ne and Ta_pv at 400 eV": 2.278, "Ne_GW and Ta_sv_GW at 900 eV": 2.233}}, {"distance_Å": 2.0, "all_electrons_eV": 1.027, "VASP_eV": {"Ne and Ta at 400 eV": 1.013, "Ne and Ta_pv at 400 eV": 1.064, "Ne_GW and Ta_sv_GW at 900 eV": 1.027}}]}, "run_times": ["a free atom's levels in PySCF, in r²SCAN and then Hartree–Fock, to choose its frozen core, 2 runs (1 atoms): 2 to 37 s each on 16 vCPUs (AMD EPYC).", "all-electron runs of a free atom in PySCF: a search of its configurations in r²SCAN, and then LDA, PBE0, ωB97M-V, Hartree–Fock, MP2 and CCSD(T), 2 runs (1 atoms): 15 to 904 s each on 16 vCPUs (AMD EPYC).", "all-electron runs of the pair at each distance in PySCF: a search of its configurations in r²SCAN, and then LDA, PBE0, ωB97M-V, Hartree–Fock, MP2 and CCSD(T) (2 atoms): 5,821 s on 32 vCPUs (AMD EPYC).", "a search of the pair's configurations, in all-electron Hartree–Fock in PySCF (2 atoms): 3,968 s on 16 vCPUs (AMD EPYC).", "all-electron runs of a free atom in PySCF, from each high-spin filling of its s and d orbitals: r²SCAN, LDA, PBE0, ωB97M-V, Hartree–Fock, MP2 and CCSD(T) (1 atoms): 294 s on 16 vCPUs (AMD EPYC).", "all-electron r²SCAN single points without spin in PySCF, of the pair and its atoms (2 atoms): 137 s on 16 vCPUs (Intel Xeon)."]}